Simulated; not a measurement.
{"formula": "BaW2TeO9", "space_group": "P2_1", "property": "spontaneous polarisation and its reversal", "method": {"name": "r²SCAN, by the Berry phase along a path from a relaxed non-polar structure, at 0 K", "program": "The DFT code, with our own scripts for that structure, the path, the branch and the barrier", "known_error": "The error of these figures isn't known, since our tests against measurement counted no such run."}, "notes": ["Of six far references that were found, DFT was given only the two that a learned potential, PET-OMat, chose after relaxing each itself. No value here is the potential's.", "References were sought only in the crystal's primitive cell. An antipolar order that needs a larger cell wasn't tried, and could lie far lower, even below the crystal.", "The search can miss a real ferroelectric, as in our tests it did NaNO₂, which reverses by turning its groups.", "The values leave out spin–orbit coupling.", "The remaining notes are on the crystal's structure and ground state.", "A real form can lie above another if it is made at high pressure or temperature. DFT can also misrank two forms, as r²SCAN puts rutile above anatase, and hcp Co above bcc.", "In a wide-gap oxide of Ti, V, Nb, Ta, Mo or W, the gap in r²SCAN is typically 0 to 15% below the measured edge of absorption, by our tests."], "caution": "Some of these results are doubtful; see the notes after them.", "structure": {"cell": {"a": 5.518, "b": 7.471, "c": 8.914, "beta": 90.38}, "sites": [["Ba", "2a", 0.2339, 0, 0.4372], ["W", "2a", 0.2797, 0.5201, 0.2638], ["W", "2a", 0.2777, 0.6985, 0.8243], ["Te", "2a", 0.1231, 0.2588, 0.9134], ["O", "2a", 0.0117, 0.144, 0.7037], ["O", "2a", 0.0399, 0.4813, 0.8289], ["O", "2a", 0.0494, 0.3413, 0.1254], ["O", "2a", 0.2074, 0.6779, 0.0564], ["O", "2a", 0.2123, 0.7195, 0.6314], ["O", "2a", 0.2692, 0.3719, 0.416], ["O", "2a", 0.4668, 0.9047, 0.8562], ["O", "2a", 0.4826, 0.0463, 0.1712], ["O", "2a", 0.478, 0.6844, 0.3334]], "relaxed_in": "r²SCAN", "starting_structure": "a measured one from the Crystallography Open Database"}, "values": {"spontaneous_polarisation_μC_per_cm2": null, "switching_barrier_upper_bound_meV_per_atom": null, "polar_well_depth_upper_bound_meV_per_atom": null, "ideal_switching_field_upper_bound_MV_per_cm": null}, "ground_state": {"method": "r²SCAN", "program": "dft", "energy_above_hull_meV_per_atom": 8, "magnetic_order": "none"}, "notes_on_the_results": {"notes": ["This run failed a check, so its figures are only in these notes, as calculated, and aren't given as values. The route that was found is so long and so high that it says little of the crystal's own polarisation.", "The polarisation came out as 17.6 μC/cm², along −b. The polarisation is the change from the reference, a non-polar structure halfway to the reversed crystal, on the one branch that the Berry phase follows over 11 points of a path from there to the crystal, which are interpolated and not relaxed. It is the charge that this route carries, and one that moves other atoms, or turns whole molecules, can give another size or the opposite sign.", "Relaxed with its symmetry held, the reference has space group P222_1, and came out 221 meV per atom above the crystal.", "With its own axes and origin, it has a = 5.444 Å, b = 8.965 Å and c = 8.004 Å, with Ba at 2a (0.271, 0, 0), W at 4e (0.2848, 0.2884, 0.4063), Te at 2c (0, 0.6147, 0.25), O at 2b (0.821, 0.5, 0), O at 2c (0, 0.3362, 0.25), O at 2d (0.5, 0.3799, 0.25), O at 4e (0.0322, 0.2331, 0.5876), O at 4e (0.2814, 0.1008, 0.3366) and O at 4e (0.4828, 0.2733, 0.9394).", "From the reference to the crystal, the crystal's sites move along the polarisation by Ba +0.72, W1 −0.13, W2 −0.06, Te +0.66, O1 +0.30, O2 +0.21, O3 +0.04, O4 −0.61, O5 +0.30, O6 +0.46, O7 −0.43, O8 −0.08 and O9 −0.20 Å, measured from the mean of the O atoms. The largest shift in any direction is 1.00 Å, of O.", "Barrier to reversal: 221 meV per atom, since the reference is the top of the path. Another route could be easier.", "Ideal switching field: 429 MV/cm, from the path's steepest slope of the energy against the polarisation, with the whole crystal turning over at once. That is 3.0 times the path's mean slope, against 1.5 in a simple double well. Much of it may therefore arise because the points between the ends aren't relaxed. Real crystals switch at far lower fields, by moving the walls between domains, if they don't break down first.", "The path has a gap at every point that was calculated, and the reference's is 0.76 eV.", "Another reference, in space group P-1, lies 99.5 meV per atom above the crystal, so the polar well is at most that deep. Its unrelaxed path's barrier is 395 meV per atom. It gives the same polarisation.", "The search found only far references, which take a large shear, or a shift of over 1.2 Å for some atom or 0.56 Å as a root mean square. A real crystal may well not switch by so long a route.", "The remaining notes are on the crystal's structure and ground state.", "The crystal lies 8 meV per atom above another structure of this formula, in space group Pnma."]}, "run_times": {"this_property": ["The learned potential PET-OMat, screening of polarisation-switching paths (26 atoms, 6 paths): 59 s on 4 vCPUs (Intel Xeon).", "r²SCAN relaxation, 4 runs (26 atoms): from 12 s (24 k-points, 2 steps) to 28 s (24 k-points, 14 steps) on 16 vCPUs (Intel Xeon), summing to 77 s.", "r²SCAN single point (26 atoms, 90 k-points): 43 s on 4 vCPUs (Intel Xeon).", "r²SCAN single point (26 atoms, 112 k-points): 35 s on 16 vCPUs (Intel Xeon).", "r²SCAN single point with band energies, 4 runs (26 atoms): from 8 s (24 k-points, bands at 29 k-points) to 47 s (24 k-points, bands at 105 k-points) on 16 vCPUs, summing to 97 s.", "r²SCAN single point with Berry-phase polarisation, 22 runs (26 atoms): from 7 s (60 k-points) to 57 s (96 k-points) on 16 vCPUs, summing to 11 min.", "Together these used 4.0 vCPU-hours."]}}